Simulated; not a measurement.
{"formula": "Ba(N3)2", "space_group": "P2_1/m", "property": "point defect", "of": {"defect": "O on N's site", "site": ["N", "2e", 0.7752, 0.25, 0.5813]}, "method": {"name": "HSE06 supercell at one k-point, with the atoms held where r²SCAN left them after a search in PBEsol, and corrected for its size", "program": "VASP 6.6.1, with our DFT code for the band gap and the permittivities, and pydefect 0.10.1 for the correction"}, "notes": ["Only the nearest neighbours are listed, so longer bonds may be left out.", "The remaining notes are on the crystal's structure and ground state.", "r²SCAN makes azides too stable beside N₂. So an azide can seem stable though the real one would release energy by giving off N₂.", "The gap in r²SCAN is typically 20 to 30% too narrow, by our tests."], "caution": "Some of these results are doubtful; see the notes after them.", "structure": {"cell": {"a": 5.451, "b": 4.389, "c": 9.632, "beta": 99.26}, "sites": [["Ba", "2e", 0.1723, 0.25, 0.2174], ["N", "2e", 0.1384, 0.25, 0.9033], ["N", "2e", 0.3506, 0.25, 0.8923], ["N", "2e", 0.5613, 0.25, 0.8838], ["N", "2e", 0.709, 0.25, 0.3342], ["N", "2e", 0.7423, 0.25, 0.4576], ["N", "2e", 0.7752, 0.25, 0.5813]], "relaxed_in": "r²SCAN", "starting_structure": "a measured one from the Crystallography Open Database"}, "values": {"host_band_gap_eV": 5.09, "stable_charges": null, "transition_levels": [{"charges": "+1/0", "above_valence_band_eV": 2.07, "below_conduction_band_eV": 3.02}, {"charges": "0/-1", "above_valence_band_eV": 3.02, "below_conduction_band_eV": 2.07}, {"charges": "-1/-3", "above_valence_band_eV": null, "below_conduction_band_eV": null}]}, "ground_state": {"method": "r²SCAN", "program": "our DFT code", "energy_above_hull_meV_per_atom": 65, "magnetic_order": "none"}, "notes_on_the_results": {"notes": ["Charges from +1 to −3 were calculated, in a supercell of 56 atoms whose images lie 10.3 Å apart. There, at one mean-value k-point, away from Γ, VASP relaxed 19 defect structures with PBEsol, and then, with r²SCAN, the best at each charge that the defect held. A relaxation stops, often at its first step in the second functional, once it is predicted to gain under 4 meV more in the first or 8 meV in the second, and that gain is counted. One that runs out of steps may have up to 50 meV left. The size correction (after Kumagai and Oba) uses a static permittivity of 5.3 to 8.1 by axis. Of three sites it is on the one that is lowest at a charge of +1, by 0.14 and 4.51 eV in PBEsol. Its other charges were started only there, and on another site its levels may differ. Of the six sites that N has, only three were calculated.", "VASP then ran HSE06 on five of the defect's structures and on the perfect cell, with the atoms held. Those are the states that were stable in r²SCAN or might become so, and the hybrid hasn't tested any other charge. The valence-band top is the perfect cell's highest level, moved by r²SCAN's step from its k-point to the true top, and the gap of 5.1 eV is HSE06's by our DFT code.", "The study in r²SCAN has these doubts. At a charge of −3, but for the move of the conduction-band bottom to HSE06's, electrons are bound hardly more deeply than in the perfect crystal, if at all, and may lie on the host. So that charge isn't counted. Whether a charge more negative than −1 is stable isn't known, since that turns on an energy that this method can't give. The hybrid ran only on its structures, so a level beside a charge of −3 isn't settled here either.", "As the Fermi level rises through the gap, the defect's charge seems to go from +1 to 0, then −1, then −3. (+1/0) lies 2.07 eV above the valence-band top and 3.02 eV below the conduction-band bottom. (0/−1) lies 3.02 eV above the valence-band top and 2.07 eV below the conduction-band bottom. (−1/−3) isn't settled, and came out 4.99 eV above the valence-band top and 0.10 eV below the conduction-band bottom. It takes more than one electron at once, but there the charge −2 lies 0.03 eV higher, so near that a negative U isn't shown.", "Counting from the valence-band top, the study from r²SCAN's energies, in the same gap, has (+1/0) at 1.94 eV; (0/−1) at 2.77 eV; (−1/−3) at 4.90 eV. Not all of that study's levels are settled.", "At a charge of +1, it has 1 N at 1.19 Å, where N had 1 N at 1.18 Å. At a charge of 0, with one unpaired electron and 97% of the atoms' spin on two N and one O, it has 1 N at 1.31 Å, where N had 1 N at 1.18 Å. At a charge of −1, it has 1 N at 2.05 Å and 2 Ba at 2.39 Å, where N had 1 N at 1.18 Å, and lies 0.4 Å off the site. At a charge of −3, it has 1 N at 2.27 Å and 2 Ba at 2.32 to 2.39 Å, where N had 1 N at 1.18 Å, and lies 0.5 Å off the site, and one N atom has moved 1.2 Å off its site.", "At a charge of −3, HSE06 leaves a force of 1.8 eV/Å, net of any in the perfect cell, on an atom, so that state might gain up to some tenths of an eV by relaxing.", "That near the conduction-band bottom, and at so high a charge, (−1/−3) may not lie in the gap at all, given the error of the correction for the cell's size.", "HSE06 often makes so wide a gap too narrow, by a few tenths of an eV or, in the widest, by over 2 eV, so levels may lie further from one edge or both than is given, and one just inside the true gap may be missed."], "on_the_method": {"known_error": "Twenty donors' levels were 0.13 eV from measured ones on average, but the eight deeper than 0.1 eV were 0.3 off and the worst 1.2."}}, "run_times": {"this_property": ["Our DFT code, r²SCAN single point (14 atoms, 48 k-points): 8 s on 4 vCPUs (AMD EPYC).", "Our DFT code, HSE06 single point with band energies (14 atoms, 24 k-points, bands at 1 k-point): 43 s on 16 vCPUs (AMD EPYC).", "Our DFT code, r²SCAN single point with band energies (14 atoms, 105 k-points, bands at 4 k-points): 11 s on 4 vCPUs (AMD EPYC).", "Our DFT code, r²SCAN DFPT Γ-point phonons, permittivity and Born charges with their ground state (14 atoms, 48 k-points, further k-points of its own for the field's response): 17 s on 16 vCPUs (AMD EPYC).", "pydefect, finite-size charge corrections, 24 runs: 2 to 3 s each on 4 vCPUs, summing to 57 s.", "Its runs, timed or not, include those on the perfect crystal, and the semilocal search for the defect's structures."]}}